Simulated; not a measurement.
{"series": "Core levels after adsorption of oxidants on amorphous Al₂O₃ with 7.2 F per nm²", "what_changes": "the oxidant", "about": "These values are gathered from the members' own records, and the series may have further members that aren't given here. A pair of members is compared in the methods that have both. The methods disagree on it if two put it in opposite orders, each by more than any stated margin, and it's otherwise too close to tell if one is within that margin. Signs are counted likewise. A percentage is null where the mean size is within the margin. Agreement between methods doesn't show that they're right.", "quantities": [{"quantity": "O 1s binding energy from the clean face's vacuum level, in eV", "methods_and_checks": ["Plane-wave PAW DFT in VASP 6.6.1, as the difference of total energies with and without a core hole, corrected on a surface for the hole's periodic images. Each functional takes the same structure, which r²SCAN+rVV10 in our DFT code relaxed, mostly from a learned potential's proposal. Each element's binding energies are tied to one measured line, so the functionals' agreement on their size shows little, and it's their changes between members that test them. The runs have a frozen core, and on our test molecules r²SCAN's 2p shifts of Al, Si, P and S were on average 6 to 7% larger than all-electron PySCF's, by up to 0.6 eV, and some metals' were off by as large a share or more. A small shift whose initial- and final-state parts nearly cancel can be off by a larger one. A member with unlike atoms of an element gives the sort that its note names. Unless the quantity names an element, that atom can be of another element from one member to the next, as the one that binds comes first. Outside metals each face has its own zero, its vacuum level, so a change of binding energy between faces includes that of their potentials, and spectra wouldn't show it as it stands. Members can differ in their site and coverage, and their own records have the known errors."], "members": [{"member": "H2O", "note": "1s of O in H2O, bonded to 2 H, and to Al of the surface; its sort is unchecked against measurements", "r²SCAN": 541.71, "HSE06": 541.73, "PBEsol": 541.57}, {"member": "H2O2", "note": "1s of O in H2O2, bonded to H and O, and to Al of the surface; its own record has a doubt; its sort is unchecked against measurements. Its energy was slow to settle, probably as electrons drifted into a level that the hole pulls down, so every functional's value may include some or all of that transfer. Its values, but for PBEsol's, are from a second start, which stops sooner, with less transfer of electrons, and where a transfer is real the first may be the better.", "HSE06": 542.37, "PBEsol": 542.31}, {"member": "N2O", "note": "1s of O in N2O, bonded to N, and to Al of the surface; its sort is unchecked against measurements", "r²SCAN": 542.79, "HSE06": 542.74, "PBEsol": 542.68}, {"member": "CO2", "note": "1s of O in CO2, bonded to C, and to Al of the surface; its sort is unchecked against measurements", "r²SCAN": 542.54, "HSE06": 542.51, "PBEsol": 542.41}]}, {"quantity": "shift of the named atom's line from the free molecule's, in eV", "methods_and_checks": ["Plane-wave PAW DFT in VASP 6.6.1, as the difference of total energies with and without a core hole, corrected on a surface for the hole's periodic images. Each functional takes the same structure, which r²SCAN+rVV10 in our DFT code relaxed, mostly from a learned potential's proposal. Each element's binding energies are tied to one measured line, so the functionals' agreement on their size shows little, and it's their changes between members that test them. The runs have a frozen core, and on our test molecules r²SCAN's 2p shifts of Al, Si, P and S were on average 6 to 7% larger than all-electron PySCF's, by up to 0.6 eV, and some metals' were off by as large a share or more. A small shift whose initial- and final-state parts nearly cancel can be off by a larger one. A member with unlike atoms of an element gives the sort that its note names. Unless the quantity names an element, that atom can be of another element from one member to the next, as the one that binds comes first. Outside metals each face has its own zero, its vacuum level, so a change of binding energy between faces includes that of their potentials, and spectra wouldn't show it as it stands. Members can differ in their site and coverage, and their own records have the known errors."], "members": [{"member": "H2O", "note": "1s of O in H2O, bonded to 2 H, and to Al of the surface; counted from free H2O's O bonded to 2 H; its sort is unchecked against measurements", "r²SCAN": 1.82, "HSE06": 1.83, "PBEsol": 1.67}, {"member": "H2O2", "note": "1s of O in H2O2, bonded to H and O, and to Al of the surface; counted from free H2O2's O bonded to H and O; its own record has a doubt; its sort is unchecked against measurements. Its energy was slow to settle, probably as electrons drifted into a level that the hole pulls down, so every functional's value may include some or all of that transfer. Its values, but for PBEsol's, are from a second start, which stops sooner, with less transfer of electrons, and where a transfer is real the first may be the better.", "PBEsol": 1.34}, {"member": "N2O", "note": "1s of O in N2O, bonded to N, and to Al of the surface; counted from free N2O's O bonded to N; its sort is unchecked against measurements", "r²SCAN": 0.99, "HSE06": 1.05, "PBEsol": 0.86}, {"member": "CO2", "note": "1s of O in CO2, bonded to C, and to Al of the surface; counted from free CO2's O bonded to C; its sort is unchecked against measurements", "r²SCAN": 1.09, "HSE06": 1.09, "PBEsol": 0.99}]}, {"quantity": "shift from the substrate's own line, of a surface atom that the species has changed, in eV", "methods_and_checks": ["Plane-wave PAW DFT in VASP 6.6.1, as the difference of total energies with and without a core hole, corrected on a surface for the hole's periodic images. Each functional takes the same structure, which r²SCAN+rVV10 in our DFT code relaxed, mostly from a learned potential's proposal. Each element's binding energies are tied to one measured line, so the functionals' agreement on their size shows little, and it's their changes between members that test them. The runs have a frozen core, and on our test molecules r²SCAN's 2p shifts of Al, Si, P and S were on average 6 to 7% larger than all-electron PySCF's, by up to 0.6 eV, and some metals' were off by as large a share or more. A small shift whose initial- and final-state parts nearly cancel can be off by a larger one. A member with unlike atoms of an element gives the sort that its note names. Unless the quantity names an element, that atom can be of another element from one member to the next, as the one that binds comes first. Outside metals each face has its own zero, its vacuum level, so a change of binding energy between faces includes that of their potentials, and spectra wouldn't show it as it stands. Members can differ in their site and coverage, and their own records have the known errors."], "members": [{"member": "H2O", "note": "2p3/2 of surface Al bonded to F and 4 O, and to O of the species; its sort is unchecked against measurements", "r²SCAN": 0.75, "HSE06": 0.73, "PBEsol": 0.68}, {"member": "H2O2", "note": "2p3/2 of surface Al bonded to 4 O and F, and to O of the species; its sort is unchecked against measurements", "r²SCAN": 0.7, "HSE06": 0.68, "PBEsol": 0.64}, {"member": "N2O", "note": "2p3/2 of surface Al bonded to 4 O and F, and to O of the species; its sort is unchecked against measurements", "r²SCAN": 0.89, "HSE06": 0.85, "PBEsol": 0.82}, {"member": "CO2", "note": "2p3/2 of surface Al bonded to 4 O and F, and to O of the species; its sort is unchecked against measurements", "r²SCAN": 0.97, "HSE06": 0.94, "PBEsol": 0.9}], "agreement": {"margin": 0.1, "all methods": {"on_each_member's_sign": {"agree": 4, "disagree": 0}, "on_each_pair's_order": {"agree": 4, "disagree": 0, "too_close_to_tell": 2}}, "HSE06 against r²SCAN": {"on_each_member's_sign": {"agree": 4, "disagree": 0}, "on_each_pair's_order": {"agree": 4, "disagree": 0, "too_close_to_tell": 2}, "mean_difference": -0.0275, "mean_absolute_difference_as_percent_of_the_mean_size": 3.3, "mean_absolute_difference_in_changes_between_members_as_percent_of_their_mean_size": 7.4}, "PBEsol against r²SCAN": {"on_each_member's_sign": {"agree": 4, "disagree": 0}, "on_each_pair's_order": {"agree": 4, "disagree": 0, "too_close_to_tell": 2}, "mean_difference": -0.0675, "mean_absolute_difference_as_percent_of_the_mean_size": 8.2, "mean_absolute_difference_in_changes_between_members_as_percent_of_their_mean_size": 3.2}}}]}